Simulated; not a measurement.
{"formula": "Cs2LiInP2", "space_group": "Ibam", "property": "relaxed structure and formation energy", "method": {"name": "r²SCAN+rVV10", "program": "dft"}, "notes": ["A learned potential took the relaxation's first steps, and DFT finished it. No distortion of lower symmetry was looked for, except any that an order of spins or orbitals brings, so the crystal may be unstable against one.", "The hull is built from a list of measured and predicted phases of these elements, in the same method. Most of those were relaxed by a learned potential and then loosely by DFT, which in a few left the potential's cell as it was.", "The formation energy is relative to bcc Cs, bcc Li, fcc In and black P (measured enthalpies usually start from red P or else from white P, which lies higher).", "Our list of phases has no other structure of this formula, so none was compared.", "The gap in r²SCAN+rVV10 is typically 20 to 30% too narrow, by our tests."], "structure": {"cell": {"a": 6.434, "b": 16.473, "c": 6.501}, "sites": [["Cs", "8j", 0.2307, 0.1764, 0], ["Li", "4a", 0, 0, 0.25], ["In", "4b", 0.5, 0, 0.25], ["P", "8j", 0.2355, 0.4152, 0]], "relaxed_in": "r²SCAN+rVV10", "before_relaxation": {"source": "a calculated one, made by putting other elements into a structure from the Materials Project or the Crystallography Open Database and relaxing it with the learned potential PET-OMat", "space_group": "Ibam", "cell": {"a": 6.512, "b": 16.979, "c": 6.608}, "sites": [["Cs", "8j", 0.2311, 0.1703, 0], ["Li", "4a", 0, 0, 0.25], ["In", "4b", 0.5, 0, 0.25], ["P", "8j", 0.2341, 0.4171, 0]]}}, "values": {"formation_energy_eV_per_atom": -0.657, "energy_above_hull_meV_per_atom": 0, "cohesive_energy_eV_per_atom": 2.81, "band_gap_eV": 1.46, "gap_is_direct": false, "least_direct_gap_eV": 1.53, "density_g_per_cm3": 4.33, "volume_Å3_per_atom": 28.71, "magnetic_order": "none", "dimensions_of_bonding": 3, "is_polar": false, "nearest_neighbours_Å": {"In–P": 2.62, "Li–P": 2.74, "Cs–P": 3.53}, "neighbours": {"Cs": "5 P at 3.53 to 3.93 Å, 2 Li at 3.65 Å and 2 In at 3.75 Å [1 more P at 4.31 Å]", "Li": "4 P at 2.74 Å and 2 In at 3.22 Å [LiP₄ tetrahedron, angles 103 to 119°]", "In": "4 P at 2.62 Å, 2 Li at 3.22 Å and 2 In at 3.25 Å [InP₄ tetrahedron, angles 103 to 116°]", "P": "2 In at 2.62 Å, 2 Li at 2.74 Å and 5 Cs at 3.53 to 3.93 Å"}, "shortest_distances_of_other_pairs_Å": {"Li–Li": 3.25}, "lowest_mixture_of_other_formulas": [{"formula": "Cs3In2P3", "space_group": "P2_1/m", "share_of_atoms": 0.444, "formation_energy_eV_per_atom": -0.556, "structure_is_by_analogy": true}, {"formula": "Cs3InP2", "space_group": "P-1", "share_of_atoms": 0.333, "formation_energy_eV_per_atom": -0.544, "structure_is_from": "the Materials Project"}, {"formula": "Li3P", "space_group": "P6_3/mmc", "share_of_atoms": 0.222, "formation_energy_eV_per_atom": -0.792, "structure_is_from": "the Materials Project"}], "energy_above_that_mixture_meV_per_atom": -53}, "notes_on_the_results": {"notes": ["Through its 4 P, Li shares edges with 2 Li and 2 In, and corners with 4 In. Through its 4 P, In shares edges with 2 Li and 2 In, and corners with 4 Li. That count leaves out Cs.", "The crystal's strongest bonds, judged by their lengths, formed layers before its relaxation, and now form a three-dimensional network. A bond that joins them, Cs–P, has shortened from 4.19 to 3.93 Å.", "The relaxed crystal is itself among the listed phases, one built by analogy with a form of K₂LiInP₂.", "No moments survive from a start with parallel spins.", "The band gap is indirect, from the zone-boundary point k = (0, 1, 0) to Γ. The least direct gap lies at Γ. Here k is in the reciprocal axes of the conventional cell."], "on_the_method": {"known_error": "On compounds with a large volume per atom in our tests, it missed measured formation enthalpies by 0.06 eV per atom and volumes by 1.7% on average. Its competing phases and elements may have used any of our builds. Put on one zero, their energies agreed within 0.13 meV per atom in nine of ten, but about one magnetic run in fifty ended in another state."}}, "run_times": {"relaxation_and_ground_state": ["The learned potential PET-MAD, first guess at the structure, which DFT may not use (12 atoms): 14 s on 4 vCPUs (Intel Xeon).", "r²SCAN+rVV10 single point, 2 runs (12 atoms): 17 s (32 k-points, spin-polarised) and 19 s (120 k-points) on 4 vCPUs (Intel Xeon Platinum 8488C).", "r²SCAN+rVV10 relaxation (12 atoms, 32 k-points, 6 steps): 21 s on 4 vCPUs (Intel Xeon 6975P-C).", "r²SCAN+rVV10 single point with band energies (12 atoms, 32 k-points, bands at 60 k-points): 26 s on 4 vCPUs (AMD EPYC).", "r²SCAN+rVV10 single point with band energies (12 atoms, 32 k-points, bands at 16 k-points): 3 s on one H100 GPU.", "Together these used 6.5 vCPU-minutes and 3 s of an H100."]}}